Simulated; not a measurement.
{"formula": "C12H11NO7", "space_group": "P-1", "property": "relaxed structure and formation energy", "method": {"name": "r²SCAN+rVV10", "program": "dft", "known_error": "On molecular and organic crystals with hydrogen in our tests, none with a Hubbard U, it put 14 formation energies 0.1 eV per atom below their measured enthalpies, and made volumes 5% too small, on average. Its competing phases and elements may have used any of our builds. Put on one zero, their energies agreed within 0.13 meV per atom in nine of ten, but about one magnetic run in fifty ended in another state."}, "notes": ["A learned potential took the relaxation's first steps, and DFT finished it. No distortion of lower symmetry was looked for, except any that an order of spins or orbitals brings, so the crystal may be unstable against one.", "The hull is built from a list of measured and predicted phases of these elements, in the same method. Most of those were relaxed by a learned potential and then loosely by DFT, which in a few left the potential's cell as it was.", "The formation energy leaves out zero-point energy, which matters with so much hydrogen.", "The cohesive energy is relative to free atoms, and not to free molecules.", "An organic compound can lie far above the hull and still keep, since its bonds change only over high barriers.", "The groups are judged by their atoms' distances, and leave out bonds to metals.", "A label such as C1 counts that element's sites, in the structure's order.", "The formation energy is relative to graphite, H₂ molecules, O₂ molecules and N₂ molecules.", "Our list of phases has no other structure of this formula, so none was compared.", "In a crystal of molecules, the gap in r²SCAN+rVV10 was typically 35 to 45% narrower than by G₀W₀ in our tests."], "values": {"formation_energy_eV_per_atom": -0.31, "energy_above_hull_meV_per_atom": 378, "cohesive_energy_eV_per_atom": 4.92, "band_gap_eV": 2.79, "gap_is_direct": false, "least_direct_gap_eV": 2.8, "density_g_per_cm3": 1.59, "volume_Å3_per_atom": 9.5, "magnetic_order": "none", "covalent_groups_of_non_metals_per_formula_unit": {"C12H11NO7": 1}, "dimensions_of_bonding": 0, "is_polar": false, "nearest_neighbours_Å": {"C–H": 1.08, "C–O": 1.21, "O–N": 1.23, "C–C": 1.38}, "neighbours": {"C1": "3 C (2 at 1.40 and 1 at 1.48 Å)", "C2, C3, C6 and C10": "1 H at 1.08 Å and 2 C at 1.38 to 1.40 Å (C–C–C 118 to 120°)", "C4": "1 O at 1.41 Å and 3 C (1 at 1.49 and 2 at 1.51 Å)", "C5 and C9": "2 O at 1.21 to 1.33 Å (125 to 126° apart) and 1 C at 1.51 Å", "C7": "1 H at 1.09 Å, 1 O at 1.43 Å and 2 C at 1.48 and 1.49 Å", "C8": "2 C at 1.39 Å and 1 N at 1.46 Å", "C11 and C12": "3 H at 1.08 to 1.09 Å and 1 O at 1.45 Å", "H1, H2, H3, H4, H5, H6, H7, H8, H9, H10 and H11": "1 C at 1.08 to 1.09 Å", "O1 and O3": "2 C at 1.32 to 1.45 Å (115 to 116° apart)", "O2": "2 C at 1.41 and 1.43 Å (63° apart)", "O4 and O6": "1 C at 1.21 Å", "O5 and O7": "1 N at 1.23 Å", "N": "2 O at 1.23 Å (124° apart) and 1 C at 1.46 Å"}, "lowest_mixture_of_other_formulas": [{"formula": "C", "share_of_atoms": 0.339}, {"formula": "NH4HCO3", "space_group": "Pccn", "share_of_atoms": 0.323, "formation_energy_eV_per_atom": -0.965, "structure_is_from": "the Materials Project"}, {"formula": "H2O", "space_group": "R-3", "share_of_atoms": 0.29, "formation_energy_eV_per_atom": -1.067, "structure_is_from": "the Materials Project"}, {"formula": "CO2", "space_group": "Pa-3", "share_of_atoms": 0.048, "formation_energy_eV_per_atom": -1.384, "structure_is_from": "the Materials Project"}], "energy_above_that_mixture_meV_per_atom": 378}, "structure": {"cell": {"a": 7.648, "b": 7.768, "c": 11.552, "alpha": 80.84, "beta": 76.67, "gamma": 62.11}, "sites": [["C", "2i", 0.0181, 0.19, 0.1373], ["C", "2i", 0.0513, 0.6909, 0.0613], ["C", "2i", 0.0691, 0.1699, 0.0142], ["C", "2i", 0.0795, 0.9473, 0.324], ["C", "2i", 0.143, 0.9933, 0.6395], ["C", "2i", 0.1555, 0.6487, 0.8154], ["C", "2i", 0.1538, 0.0397, 0.214], ["C", "2i", 0.222, 0.5321, 0.0119], ["C", "2i", 0.2222, 0.7432, 0.3635], ["C", "2i", 0.277, 0.509, 0.8901], ["C", "2i", 0.2495, 0.4689, 0.4906], ["C", "2i", 0.4034, 0.0474, 0.6769], ["H", "2i", 0.0123, 0.703, 0.1566], ["H", "2i", 0.1946, 0.6313, 0.7203], ["H", "2i", 0.1462, 0.4269, 0.5551], ["H", "2i", 0.2046, 0.046, 0.9774], ["H", "2i", 0.3059, 0.9499, 0.1691], ["H", "2i", 0.3551, 0.4822, 0.5333], ["H", "2i", 0.3314, 0.3651, 0.4213], ["H", "2i", 0.4116, 0.3847, 0.8539], ["H", "2i", 0.4125, 0.143, 0.7316], ["H", "2i", 0.4519, 0.08, 0.5834], ["H", "2i", 0.4931, 0.895, 0.7027], ["O", "2i", 0.1242, 0.6573, 0.4387], ["O", "2i", 0.1419, 0.0901, 0.3301], ["O", "2i", 0.193, 0.0907, 0.6997], ["O", "2i", 0.2573, 0.874, 0.5682], ["O", "2i", 0.3008, 0.4098, 0.1984], ["O", "2i", 0.4021, 0.6736, 0.3307], ["O", "2i", 0.4848, 0.2326, 0.0486], ["N", "2i", 0.3444, 0.3816, 0.0918]], "relaxed_in": "r²SCAN+rVV10", "before_relaxation": {"source": "a measured one from the Crystallography Open Database", "space_group": "P-1", "cell": {"a": 7.746, "b": 7.999, "c": 11.835, "alpha": 78.57, "beta": 74.11, "gamma": 61.73}, "sites": [["C", "2i", 0.0364, 0.1838, 0.1365], ["C", "2i", 0.047, 0.7049, 0.0562], ["C", "2i", 0.0773, 0.1596, 0.0164], ["C", "2i", 0.0956, 0.9437, 0.322], ["C", "2i", 0.1274, 0.9967, 0.6406], ["C", "2i", 0.1293, 0.654, 0.8161], ["C", "2i", 0.1724, 0.035, 0.2111], ["C", "2i", 0.2103, 0.5459, 0.0065], ["C", "2i", 0.2363, 0.7436, 0.3615], ["C", "2i", 0.2544, 0.5176, 0.8879], ["C", "2i", 0.2592, 0.4647, 0.4793], ["C", "2i", 0.389, 0.036, 0.6793], ["H", "2i", 0.0159, 0.7238, 0.1491], ["H", "2i", 0.1617, 0.6274, 0.7245], ["H", "2i", 0.1658, 0.4034, 0.5338], ["H", "2i", 0.2059, 0.0349, 0.9791], ["H", "2i", 0.3252, 0.9487, 0.1633], ["H", "2i", 0.3492, 0.473, 0.53], ["H", "2i", 0.3545, 0.3771, 0.4086], ["H", "2i", 0.3822, 0.3944, 0.8484], ["H", "2i", 0.41, 0.1207, 0.7284], ["H", "2i", 0.4423, 0.0622, 0.5876], ["H", "2i", 0.471, 0.889, 0.7055], ["O", "2i", 0.1367, 0.6531, 0.4319], ["O", "2i", 0.1585, 0.0831, 0.3249], ["O", "2i", 0.1782, 0.0842, 0.7008], ["O", "2i", 0.2414, 0.8834, 0.5688], ["O", "2i", 0.3065, 0.4312, 0.186], ["O", "2i", 0.4162, 0.6801, 0.3314], ["O", "2i", 0.4755, 0.2542, 0.0405], ["N", "2i", 0.3399, 0.4005, 0.0832]]}}, "measured": ["Measured at 100 K: a = 7.746 Å, b = 7.999 Å, c = 11.835 Å, α = 78.57°, β = 74.11° and γ = 61.73° (Journal of Organic Chemistry, 2011; COD 4026069). The relaxed volume is 4.8% smaller. In the measured cell, the relaxed fractional coordinates put every atom but H within 0.22 Å of its measured place, and every H within 0.31 Å. A measured place of H is often rough, above all where it was found with X-rays, which hardly see H and put it too near the atom that it is bonded to."], "notes_on_the_results": {"notes": ["The strongest bonds, judged by their lengths, form separate C₁₂H₁₁O₇N groups, and the shortest contact between those is H–H at 2.25 Å. Between atoms other than H it is C–O at 2.83 Å.", "No moments survive from a start with parallel spins.", "The band gap is indirect, from a point near k = (0.17, 0.5, 0.11) to a point near k = (0, 0.22, −0.11). At their nearest, the two edges' k-points lie 0.24 Å⁻¹ apart. The least direct gap lies at the zone-boundary point k = (0, 0.5, 0). Here k is in the reciprocal axes of the conventional cell."]}, "run_times": {"relaxation_and_ground_state": ["The learned potential PET-MAD, first guess at the structure, which DFT may not use (62 atoms): 43 s on 4 vCPUs (AMD EPYC).", "r²SCAN+rVV10 single point (62 atoms, 18 k-points, spin-polarised): 14 s on 16 vCPUs (AMD EPYC).", "r²SCAN+rVV10 relaxation, 3 runs (62 atoms): from 11 s (18 k-points, 2 steps) to 37 s (18 k-points, 21 steps) on 16 vCPUs (AMD EPYC), summing to 71 s.", "r²SCAN+rVV10 single point with band energies, 2 runs (62 atoms, 18 k-points): 18 s (bands at 53 k-points) and 20 s (bands at 90 k-points) on 16 vCPUs (AMD EPYC).", "Together these used 36 vCPU-minutes."]}}